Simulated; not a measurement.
{"formula": "Ba3Np2O4N3", "space_group": "P-1", "property": "Mössbauer parameters", "of": {"nucleus": "237Np"}, "method": {"name": "r²SCAN", "program": "dft", "known_error": "In our tests its isomer shifts missed 6 measured ones by 6 mm/s on average, of a range of 92."}, "notes": ["The parameters are for atoms at rest. They are calculated with harder PAW data than usual. Velocities are for the γ ray of 59.54 keV. The coupling is eQVzz, for the ground level's tabulated quadrupole moment Q of +3886 mb (Stone, IAEA, INDC(NDS)-0833, 2021). A site's number counts its element's sites in the structure's order.", "The isomer shift is against NpAl₂, from the density at the nucleus by a straight line that is fitted to the measured shifts of 6 sites. So few sites, of which only one is in a metal, make the known error itself unsure. The one of Np(VI) was missed by 16 mm/s when it was left out of the fit. We haven't compared this nucleus's calculated couplings with measured ones.", "Spin–orbit coupling is left out, which can move the gradients at and beside Np. In our tests it moved some heavy elements' by next to nothing, and Bi's in Bi₂Se₃ by over half.", "The gradients are those of the magnetic state, whose order, uneven filling of the orbitals or slight distortion can give a site a gradient or an asymmetry that the structure's symmetry forbids.", "The remaining notes are on the crystal's structure and ground state.", "A partly filled 5f shell has several states in r²SCAN, and a calculation can end in one that is up to 0.1 eV per atom above the lowest, with another gap and another ranking of the magnetic orders. An order of the 5f electrons can distort a crystal far more here than it really does: in our tests it strained a cubic one by 3.5%.", "The ground state's moments on neptunium are the spins alone, without the orbital moments that spin–orbit coupling brings. The real moments on neptunium, and their order, may be quite different, or they may vanish.", "r²SCAN puts the filled 5f levels of neptunium too high and the empty ones too low, so the real gap may be much wider than r²SCAN's. Spin–orbit coupling, which is left out, splits the 5f bands of neptunium, and may change the band gap markedly.", "r²SCAN can choose the wrong magnetic order, or give one to a crystal that really has none."], "structure": {"cell": {"a": 6.189, "b": 6.199, "c": 11.38, "alpha": 74.33, "beta": 89.76, "gamma": 88}, "sites": [["Ba", "2i", 0.2365, 0.4447, 0.1279], ["Ba", "2i", 0.2446, 0.076, 0.8702], ["Ba", "2i", 0.245, 0.2555, 0.4996], ["Np", "2i", 0.2517, 0.6501, 0.6968], ["Np", "2i", 0.2518, 0.8505, 0.3067], ["O", "2i", 0.001, 0.4077, 0.6763], ["O", "2i", 0.2196, 0.5007, 0.8952], ["O", "2i", 0.2294, 0.9122, 0.1193], ["O", "2i", 0.4995, 0.886, 0.7253], ["N", "2i", 0.0255, 0.8721, 0.7015], ["N", "2i", 0.272, 0.788, 0.4856], ["N", "2i", 0.4749, 0.4253, 0.6933]], "relaxed_in": "r²SCAN", "starting_structure": "a calculated one from the Alexandria database"}, "values": {"sites": {"Np1": {"isomer_shift_mm_per_s": -51, "quadrupole_coupling_mm_per_s": null}, "Np2": {"isomer_shift_mm_per_s": -32, "quadrupole_coupling_mm_per_s": null}}, "mean_isomer_shift_mm_per_s": -42}, "ground_state": {"method": "r²SCAN", "program": "dft", "energy_above_hull_meV_per_atom": null, "magnetic_order": "antiferromagnetic"}, "notes_on_the_results": {"notes": ["At Np1 the calculation gives a quadrupole coupling eQVzz of +130.30 mm/s, from Vzz = +66.6 towards a neighbouring N and η = 0.11, with Vzz in 10²¹ V/m².", "At Np2 the calculation gives a quadrupole coupling eQVzz of +57.33 mm/s, from Vzz = +29.3 along its bonds to N and O and η = 0.66, with Vzz in 10²¹ V/m².", "No quadrupole coupling is given as a value, since the f shell may be partly filled, and this calculation can't be relied on for which of its orbitals are filled.", "No hyperfine field is given, since at Np it usually comes mostly from the 5f electrons' orbital moment, which needs spin–orbit coupling.", "The remaining notes are on the crystal's structure and ground state.", "The crystal's relaxation began in space group Immm with 12 atoms in the primitive cell, and didn't keep that symmetry.", "The f electrons can settle in several states here, and a plain start needn't reach the lowest. So after a first relaxation and search of the magnetic orders, the DFT code searched for it, on coarse settings and with no symmetry imposed. The r²SCAN structure and order were then found again, starting from that search's orbitals. A lower state may still exist, as in a larger cell. The crystal isn't compared with competing phases, since their orbitals weren't searched in that way. The ground state wasn't run with spin–orbit coupling, since such a run can't be started from chosen orbitals here."]}, "run_times": {"this_property": ["r²SCAN single point with electric field gradients (24 atoms, 96 k-points, spin-polarised, 800 eV cutoff): 12 min on 16 vCPUs (Intel Xeon)."]}}